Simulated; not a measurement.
{"formula": "Cs2MnAuSe4", "space_group": "Amm2", "property": "relaxed structure and formation energy", "method": {"name": "r²SCAN+rVV10", "program": "dft"}, "notes": ["A learned potential took the relaxation's first steps, and DFT finished it. No distortion of lower symmetry was looked for, except any that an order of spins or orbitals brings, so the crystal may be unstable against one.", "The values with spin–orbit coupling rest on a further run, with no atom moved and the spins started along c. All the others leave it out.", "The hull is built from a list of measured and predicted phases of these elements, in the same method. Most of those were relaxed by a learned potential and then loosely by DFT, which in a few left the potential's cell as it was.", "In our tests the cohesive energies of 22 transition metals missed by 0.4 eV per atom on average, and a compound carries its elements' errors in proportion.", "A label such as Cs1 counts that element's sites, in the structure's order.", "Our list of phases has no other structure of this formula, so none was compared.", "Its gap is called direct or indirect in the zone of the magnetic cell, which is twice as large as the crystal's primitive cell and folds its bands.", "Without a U, the gap in r²SCAN+rVV10 of a compound with moments on an open d shell can be several times too narrow.", "r²SCAN+rVV10 can choose the wrong magnetic order, or give one to a crystal that really has none."], "values": {"formation_energy_eV_per_atom": -0.817, "energy_above_hull_meV_per_atom": 109, "cohesive_energy_eV_per_atom": 3.27, "band_gap_eV": 1.29, "gap_is_direct": true, "least_direct_gap_eV": 1.29, "density_g_per_cm3": 4.23, "volume_Å3_per_atom": 40.91, "magnetic_order": "antiferromagnetic", "kind_of_order_is_decided_in_this_method": true, "net_moment_μB_per_formula_unit": 0.0, "formation_energy_with_spin_orbit_eV_per_atom": -0.82, "band_gap_with_spin_orbit_eV": 1.28, "dimensions_of_bonding": 3, "is_polar": true, "nearest_neighbours_Å": {"Mn–Se": 2.42, "Au–Se": 2.48, "Cs–Se": 3.55}, "neighbours": {"Cs1": "6 Se (2 at 3.55 and 4 at 3.68 Å)", "Cs2": "6 Se (2 at 3.67 and 4 at 3.70 Å)", "Mn": "4 Se (2 at 2.42 and 2 at 2.43 Å) [MnSe₄ square, angles 87 to 95°]", "Au": "4 Se (2 at 2.48 and 2 at 2.49 Å) [AuSe₄ square, angles 85 to 97°]", "Se1": "1 Mn at 2.43 Å, 1 Au at 2.48 Å (Mn–Se–Au 94°) and 3 Cs (1 at 3.67 and 2 at 3.68 Å)", "Se2": "1 Mn at 2.42 Å, 1 Au at 2.49 Å (Mn–Se–Au 94°) and 3 Cs (1 at 3.55 and 2 at 3.70 Å)"}, "shortest_distances_of_other_pairs_Å": {"Mn–Au": 3.59, "Cs–Au": 3.99}, "lowest_mixture_of_other_formulas": [{"formula": "CsAuSe2", "space_group": "P4/mbm", "share_of_atoms": 0.5, "formation_energy_eV_per_atom": -0.714, "structure_is_by_analogy": true}, {"formula": "Cs2Mn3Se4", "space_group": "Ibam", "share_of_atoms": 0.375, "formation_energy_eV_per_atom": -1.233, "structure_is_from": "the Materials Project"}, {"formula": "Cs2Se5", "space_group": "P2_12_12_1", "share_of_atoms": 0.073, "formation_energy_eV_per_atom": -0.75, "structure_is_from": "the Materials Project"}, {"formula": "Cs2Se3", "space_group": "Cmc2_1", "share_of_atoms": 0.052, "formation_energy_eV_per_atom": -1.013, "structure_is_from": "the Materials Project"}], "energy_above_that_mixture_meV_per_atom": 109}, "structure": {"cell": {"a": 7.185, "b": 6.25, "c": 14.577}, "sites": [["Cs", "2a", 0, 0, 0], ["Cs", "2b", 0.5, 0, 0.3425], ["Mn", "2a", 0, 0, 0.6764], ["Au", "2b", 0.5, 0, 0.6725], ["Se", "4c", 0.2413, 0, 0.5596], ["Se", "4c", 0.2471, 0, 0.7888]], "relaxed_in": "r²SCAN+rVV10", "before_relaxation": {"source": "a calculated one from the Open Quantum Materials Database", "space_group": "Amm2", "cell": {"a": 7.315, "b": 5.894, "c": 15.436}, "sites": [["Cs", "2a", 0, 0, 0], ["Cs", "2b", 0.5, 0, 0.3661], ["Mn", "2a", 0, 0, 0.6876], ["Au", "2b", 0.5, 0, 0.6863], ["Se", "4c", 0.2408, 0, 0.5788], ["Se", "4c", 0.2415, 0, 0.7946]]}}, "notes_on_the_results": {"notes": ["Through its 4 Se, Mn shares edges with 2 Au. Through its 4 Se, Au shares edges with 2 Mn. That count leaves out Cs.", "The formation energy is relative to bcc Cs, antiferromagnetic δ-Mn (lower in r²SCAN+rVV10 than its usual form), fcc Au and trigonal Se."], "on_the_method": {"known_error": "On compounds with a large volume per atom in our tests, it missed measured formation enthalpies by 0.06 eV per atom and volumes by 1.7% on average. Its competing phases and elements may have used any of our builds. Put on one zero, their energies agreed within 0.13 meV per atom in nine of ten, but about one magnetic run in fifty ended in another state."}}, "run_times": {"relaxation_and_ground_state": ["The learned potential PET-OMat, first guess at the structure, which DFT may not use (8 atoms): 7 s on 4 vCPUs (AMD EPYC).", "r²SCAN+rVV10 single point, 7 runs (spin-polarised): from 22 s (8 atoms, 32 k-points, light settings) to 45 s (16 atoms, 12 k-points, light settings) on 4 vCPUs (Intel Xeon), summing to 3.6 min.", "r²SCAN+rVV10 single point, 2 runs (16 atoms, spin-polarised, light settings): 17 s (18 k-points) and 19 s (16 k-points) on 16 vCPUs (Intel Xeon).", "r²SCAN+rVV10 relaxation, 4 runs (spin-polarised): from 22 s (8 atoms, 120 k-points, 2 steps) to 58 s (16 atoms, 80 k-points, 2 steps) on 16 vCPUs (Intel Xeon), summing to 2.3 min.", "r²SCAN+rVV10 single point with band energies, 4 runs (16 atoms, spin-polarised): from 34 s (16 k-points, bands at 11 k-points) to 2.0 min (80 k-points, bands at 49 k-points) on 16 vCPUs (Intel Xeon), summing to 4.6 min.", "r²SCAN+rVV10+SOC single point with band energies (16 atoms, 16 k-points, bands at 11 k-points): 44 s on 16 vCPUs (Intel Xeon).", "Together these used 2.4 vCPU-hours."]}}